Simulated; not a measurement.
{"formula": "BiTaO4", "space_group": "Pnna", "property": "an insulator's quasiparticle gap, as photoemission measures it", "method": {"name": "G₀W₀, starting from the crystal as relaxed in r²SCAN", "program": "dft", "settings": {"start": "HSE06"}, "as_run": ["G₀W₀ from HSE06, by the DFT code, on the structure that r²SCAN relaxed in the DFT code, with the screening's full dependence on frequency and without spin–orbit coupling or phonons."], "by_quantity": ["band gap, least direct gap: G₀W₀ from HSE06"], "in_general": "One step of many-body perturbation theory corrects a starting functional's band edges for screened exchange and correlation. Excitons, phonons and spin–orbit coupling, which usually lower absorption edges, are left out. Started from r²SCAN it averaged 0.1 eV above 24 simple solids' measured gaps, and started from HSE06 0.3, scattering by 0.2. From r²SCAN, shallow filled d levels left gaps too narrow, by 1.4 eV in CuCl and 0.5 in ZnO, probably partly because our basis is incomplete. The DFT code calculates the quasiparticle levels. Our own scripts extrapolate them in plane waves and k-points, interpolate the corrections onto the crystal's denser bands, and for heavy atoms may estimate spin–orbit coupling from its effect in r²SCAN."}, "notes": ["G₀W₀ from HSE06, by the DFT code, on the structure that r²SCAN relaxed in the DFT code, with the screening's full dependence on frequency and without spin–orbit coupling or phonons."], "caution": "Some of these results are doubtful; see the notes after them.", "structure": {"cell": {"a": 5.66, "b": 11.8, "c": 4.984}, "sites": [["Bi", "4c", 0.25, 0, 0.2209], ["Ta", "4d", 0.6363, 0.25, 0.25], ["O", "8e", 0.0848, 0.0977, 0.9123], ["O", "8e", 0.1435, 0.6959, 0.0059]], "relaxed_in": "r²SCAN", "starting_structure": "a measured one from the Crystallography Open Database"}, "values": {"band_gap_by_G₀W₀_from_HSE06_in_eV": 5.02, "least_direct_gap_by_G₀W₀_from_HSE06_in_eV": 5.06, "excess_of_the_least_direct_gap_over_the_band_gap_by_G₀W₀_from_HSE06_in_eV": 0.03}, "notes_on_the_results": {"notes": ["Band gap by G₀W₀: 5.02 eV, indirect, from Γ to a point near k = (0.19, 0, 0). At their nearest, the two edges' k-points lie 0.21 Å⁻¹ apart. The least direct gap is 5.06 eV, at Γ. Here k is in the reciprocal axes of the conventional cell.", "In HSE06, G₀W₀'s two edge states lie 4.46 eV apart. With bare exact exchange in place of HSE06's exchange and correlation they would lie 12.4 eV apart, so screening takes back 7.4 eV. The quasiparticles' weights Z are 0.78 at the top and 0.84 at the bottom.", "Convergence: 18 k-points, with the screening and the empty bands cut off at 100 eV, give an unconverged 4.53 eV. Extrapolating the mesh, from 8 and 18 points, changes that by 0.00 eV. Extrapolating the basis, by runs with harder PAW files and cutoffs of up to 260 eV on a coarser mesh, from r²SCAN, and by a remainder that is fitted to higher cutoffs in small cells, changes it by +0.49 eV. An edge lies between the mesh's points, where the correction is interpolated. The numerical error is about ±0.10 eV, mostly from the basis.", "Spin–orbit coupling narrows r²SCAN's gap by 0.27 eV."], "on_the_method": {"caveats": ["An edge lies between the mesh's points, where the correction is interpolated. The numerical error is about ±0.10 eV, mostly from the basis."], "uncertainty_of_the_calculation": {"band gap": "0.1 eV"}}}, "run_times": {"this_calculation": ["G₀W₀@HSE06 quasiparticle energies with their ground state (24 atoms, 8 k-points, 860 bands, 100 eV screening cutoff): 3.5 h on 4 vCPUs (Intel Xeon).", "G₀W₀@HSE06 quasiparticle energies with their ground state (24 atoms, 18 k-points, 860 bands, 100 eV screening cutoff): 16 min on 16 vCPUs (AMD EPYC).", "G₀W₀@r²SCAN quasiparticle energies with their ground state, 2 runs (24 atoms, 2 k-points): 2.8 min (860 bands, 100 eV screening cutoff) and 7.0 min (961 bands, 105 eV screening cutoff) on 4 vCPUs (Intel Xeon).", "G₀W₀@r²SCAN quasiparticle energies with their ground state, 2 runs (24 atoms, 2 k-points): 5.1 min (1,750 bands, 165 eV screening cutoff) and 21 min (3,317 bands, 260 eV screening cutoff) on 16 vCPUs (AMD EPYC).", "r²SCAN single point with band energies (24 atoms, 24 k-points, bands at 7 k-points): 18 s on 4 vCPUs (AMD EPYC).", "r²SCAN+SOC single point with band energies (24 atoms, 24 k-points, with a search for the band edges over many further k-points): 8.2 min on 16 vCPUs (Intel Xeon).", "Together these used 28 vCPU-hours."]}}